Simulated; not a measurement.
{"material": "amorphous SiO₂/largely crystalline HfO₂ with an oxide layer of 75% Gd and 25% Dy", "family": "dipole layers between amorphous silica and largely crystalline hafnia", "design": {"dopant": "Dy", "codopant": "Gd", "share": 75}, "added_cations_1e14_per_cm2": {"Dy": 1.81, "Gd": 5.44}, "method": "Learned potentials made this structure. NEP89 quenched the two films, and PET-MAD relaxed them, and then, with every mass set to 25 u, melted the middle of the stack at 5000 K, held it at 3200 K for 4.5 ps, cooled it to 1400 K in 9 ps and then to 100 K, and relaxed it. r²SCAN in VASP at 420 eV (PAW, Γ point, dipole correction) then relaxed it for up to 12 steps, towards 0.12 eV/Å. Atoms tagged 0 stayed where the potentials put them, and those tagged 2 moved as one body. A threshold shift is the vacuum step of a blank, which is the same stack with a layer of HfO₂, less this stack's. The learned potential is poor for open 4f shells, so it melted Y in place of Dy, and only the DFT relaxation tells the two apart. There Dy is trivalent, with its 4f electrons held in the core, so their levels are left out of the gap. The learned potential is poor for open 4f shells, so it melted Y in place of Gd, and only the DFT relaxation tells the two apart. There Gd is trivalent, with its 4f electrons held in the core, so their levels are left out of the gap. Our DFT code has no PAW file of Eu, Gd or Yb with 4f in the core, so VASP calculated these cells. The undoped ones are our DFT code's.", "check_against_measurements": "This method missed its check: for six elements, differences between mean shifts were 0.32 V off, where 0.25 was allowed and predicting no change gives 0.44. That supports a large change's direction, and not its size. The other quantities are unchecked. Measured with Dy alone, in other stacks: about −0.25 V from a 1 nm cap, of which an unknown share reached the interface (Van Elshocht et al., Journal of Vacuum Science and Technology B 27, 209, 2009). Measured with Gd alone, in other stacks: about −0.35 V from a cap of unknown dose, though +0.11 V without the gate's silicon overlayer (Caraveo-Frescas et al., Applied Physics Letters, 2012).", "limits": "There is no silicon channel, gate metal or fixed charge, and the layer was put at the interface by hand. The potentials have no explicit long-range electrostatics. PET-MAD's energies favour large dipoles more than r²SCAN's do, so it probably exaggerates differences between layers. The slab's free faces can set its gap. The melt's height is fixed by an assumed volume for each oxide, which the added thickness mostly repeats.", "note": "This is one small glass. Its step scatters from glass to glass by 0.6 to 1.2 V, depending on the layer, so only the mean of many is a prediction. A state's shares are of its weight inside VASP's PAW spheres, and another division would give other shares.", "caution": "Some of these results are doubtful; see the notes after them.", "zero_of_the_shifts": "The blank only adds HfO₂ to HfO₂, which should shift nothing, yet its vacuum step lies 0.26 ± 0.05 V from that of the stack with no layer, for an unknown cause. So the zero of these shifts is unsure by about that much, and those from the blank were mostly more negative than the measured ones.", "threshold_shift_of_all_cells_V": {"mean": -0.475, "standard_error": 0.069, "cells": 128, "mean_from_the_stack_with_no_layer": -0.21}, "r2SCAN": {"vacuum_step_hafnia_less_silica_eV": -0.588, "slab_gap_eV": 3.957, "highest_filled_state_shares": {"O": 0.9, "Si": 0.0, "Hf": 0.04, "Gd": 0.07, "Dy": 0.0}, "lowest_empty_state_shares": {"O": 0.29, "Si": 0.08, "Hf": 0.34, "Gd": 0.26, "Dy": 0.04}, "threshold_shift_V": -0.688, "largest_force_left_eV_per_angstrom": 0.215, "dopants": {"Dy": {"effective_coordination_number": 5.79, "oxygen_bond_angstrom": 2.26, "share_of_its_oxygens_on_Si": 0.33, "share_of_its_oxygens_on_Hf": 0.83}, "Gd": {"effective_coordination_number": 4.89, "oxygen_bond_angstrom": 2.255, "share_of_its_oxygens_on_Si": 0.39, "share_of_its_oxygens_on_Hf": 0.65}}, "Si_O_Si_bridges": 42, "oxygens_on_one_Si": 13, "O_O_bonds": 0}, "structure_from_the_learned_potentials": {"cell_angstrom": [10.5, 10.5, 29.0], "elements": "O O O O O O Si O Si Si Si O O O O O Si Si Si O O O O O O Si Si Si O O O Si O O O O Si O O O O Si O O O O Si Si O O Si Si O O Si O O O O O Si Si Si Si O O O Si O O O Si O O Hf O O Hf Hf Hf O O O Hf O O O O Hf O O O Hf O O Hf O O O O Hf O Hf O O Hf O O O O O O Hf Hf Hf O Hf Hf O O O Hf Hf O Hf O O O Hf O Hf O O O O O O O O Hf Hf O O Hf Gd O Dy Gd O Gd O O Gd O Gd O O O O O O Gd O Dy", "tags": "01000110010010111010110110011101111010000110111101110000110000011010101022221112112112212212212122211122122221112211111112221112121121212122221111111111111111111111", "positions_angstrom": [[2.609, 7.785, 8.177], [9.879, 3.676, 10.065], [5.663, 5.964, 8.394], [4.306, 8.141, 6.229], [8.296, 1.01, 6.066], [9.215, 8.417, 11.339], [9.934, 1.071, 12.424], [8.242, 5.737, 7.389], [5.286, 4.387, 8.328], [9.894, 3.95, 11.679], [10.488, 8.053, 6.343], [6.395, 3.799, 7.319], [3.93, 2.511, 11.712], [2.153, 3.563, 5.609], [5.325, 3.57, 9.712], [1.086, 9.636, 9.565], [1.729, 5.575, 10.961], [8.825, 5.439, 5.903], [1.269, 8.091, 9.058], [3.838, 4.085, 7.666], [5.319, 0.858, 10.34], [3.142, 5.508, 11.771], [0.274, 1.742, 5.899], [6.577, 2.485, 11.783], [6.688, 8.398, 12.028], [6.728, 1.001, 6.396], [0.624, 3.317, 6.143], [0.065, 5.964, 18.688], [7.633, 7.051, 9.696], [9.738, 0.691, 10.814], [6.477, 1.127, 8.024], [6.014, 0.018, 9.125], [9.06, 5.186, 18.327], [7.193, 9.678, 9.87], [2.348, 1.847, 13.792], [6.797, 8.0, 7.413], [0.766, 3.376, 9.248], [1.538, 8.068, 5.825], [9.853, 0.628, 8.093], [2.889, 5.972, 6.154], [6.051, 10.086, 5.972], [4.311, 5.116, 12.814], [1.192, 1.821, 9.469], [4.785, 4.361, 5.249], [1.531, 5.02, 18.445], [1.859, 4.434, 9.827], [3.79, 2.2, 13.336], [0.192, 0.517, 9.499], [9.567, 6.902, 5.605], [0.422, 5.216, 11.884], [6.98, 3.8, 12.744], [7.737, 8.31, 10.759], [9.976, 4.324, 5.573], [4.895, 9.647, 8.294], [7.15, 6.618, 8.206], [6.222, 2.207, 5.412], [4.492, 6.337, 13.858], [1.416, 7.088, 10.375], [7.487, 4.775, 5.14], [0.604, 3.731, 7.697], [3.409, 4.463, 6.132], [5.507, 8.925, 6.975], [6.265, 3.812, 5.698], [5.248, 2.42, 10.808], [4.926, 1.096, 13.787], [0.049, 7.833, 7.995], [10.476, 2.624, 12.395], [2.859, 7.511, 6.594], [8.425, 4.341, 12.238], [9.984, 9.557, 5.994], [8.539, 1.201, 13.312], [9.77, 0.587, 6.486], [8.772, 3.694, 21.846], [1.779, 8.946, 21.853], [7.022, 10.359, 22.331], [3.522, 1.3, 23.86], [10.491, 4.99, 20.234], [2.962, 7.245, 14.988], [1.722, 3.43, 19.743], [5.274, 2.446, 23.434], [6.843, 3.478, 14.301], [10.437, 2.445, 19.863], [3.527, 8.991, 23.811], [3.384, 0.91, 18.398], [3.448, 2.263, 20.034], [1.775, 6.224, 22.043], [7.025, 6.55, 23.856], [10.178, 0.972, 15.958], [7.024, 5.109, 22.33], [1.774, 3.696, 21.849], [8.654, 10.078, 18.202], [5.277, 3.692, 21.847], [3.523, 10.358, 22.335], [5.213, 4.528, 18.008], [8.774, 8.943, 21.85], [8.598, 2.063, 15.487], [0.025, 6.55, 23.858], [5.272, 0.972, 22.046], [7.024, 1.301, 23.856], [9.405, 3.766, 15.363], [3.492, 5.882, 18.41], [3.606, 4.772, 20.15], [8.773, 2.447, 23.431], [3.525, 3.741, 23.805], [5.045, 7.188, 18.538], [1.776, 7.695, 23.436], [1.774, 0.973, 22.045], [0.023, 1.301, 23.858], [3.526, 6.548, 23.856], [8.922, 7.335, 14.246], [10.395, 7.507, 19.529], [3.442, 5.853, 16.376], [0.024, 10.36, 22.334], [3.524, 5.109, 22.33], [8.82, 8.877, 19.76], [0.312, 10.435, 13.124], [5.26, 3.339, 19.754], [5.292, 10.329, 15.803], [6.974, 4.814, 20.144], [7.252, 7.691, 19.604], [6.769, 9.676, 14.492], [5.275, 7.696, 23.432], [1.774, 2.446, 23.434], [0.023, 8.992, 23.809], [5.428, 8.805, 19.622], [3.586, 9.941, 20.032], [7.11, 2.327, 19.91], [8.774, 0.97, 22.043], [1.647, 8.874, 19.719], [5.272, 8.944, 21.847], [7.068, 0.969, 18.364], [6.97, 10.154, 20.177], [5.275, 6.221, 22.041], [8.601, 2.346, 17.828], [7.022, 8.992, 23.806], [6.72, 6.05, 15.991], [7.024, 3.743, 23.808], [6.847, 1.197, 16.27], [0.021, 3.743, 23.805], [0.024, 5.111, 22.331], [8.775, 7.696, 23.434], [8.775, 6.222, 22.044], [1.747, 10.028, 18.098], [8.76, 3.591, 19.676], [6.942, 6.047, 18.246], [1.868, 8.852, 14.586], [6.678, 0.158, 12.657], [0.059, 8.156, 13.121], [1.272, 6.418, 14.222], [5.278, 4.538, 15.758], [4.058, 3.816, 13.828], [5.546, 9.886, 17.882], [6.672, 7.551, 14.266], [10.495, 10.103, 20.227], [1.607, 0.388, 15.104], [3.555, 0.694, 16.315], [5.199, 1.885, 18.305], [0.214, 6.696, 17.21], [2.667, 7.311, 19.43], [5.834, 4.898, 12.244], [4.618, 8.484, 15.372], [10.007, 5.809, 15.44], [1.868, 2.192, 18.077], [10.452, 0.97, 18.199]]}, "structure_after_r2SCAN": {"cell_angstrom": [10.5, 10.5, 29.0], "elements": "O O O O O O Si O Si Si Si O O O O O Si Si Si O O O O O O Si Si Si O O O Si O O O O Si O O O O Si O O O O Si Si O O Si Si O O Si O O O O O Si Si Si Si O O O Si O O O Si O O Hf O O Hf Hf Hf O O O Hf O O O O Hf O O O Hf O O Hf O O O O Hf O Hf O O Hf O O O O O O Hf Hf Hf O Hf Hf O O O Hf Hf O Hf O O O Hf O Hf O O O O O O O O Hf Hf O O Hf Gd O Dy Gd O Gd O O Gd O Gd O O O O O O Gd O Dy", "tags": "01000110010010111010110110011101111010000110111101110000110000011010101022221112112112212212212122211122122221112211111112221112121121212122221111111111111111111111", "positions_angstrom": [[2.609, 7.785, 8.177], [9.861, 3.736, 9.999], [5.663, 5.964, 8.394], [4.306, 8.141, 6.229], [8.296, 1.01, 6.066], [9.285, 8.519, 11.155], [9.913, 1.223, 12.379], [8.242, 5.737, 7.389], [5.286, 4.387, 8.328], [9.867, 4.052, 11.604], [10.488, 8.053, 6.343], [6.395, 3.799, 7.319], [3.846, 2.529, 11.619], [2.153, 3.563, 5.609], [5.315, 3.565, 9.686], [1.103, 9.688, 9.534], [1.715, 5.654, 10.932], [8.825, 5.439, 5.903], [1.266, 8.137, 9.047], [3.838, 4.085, 7.666], [5.33, 0.86, 10.337], [3.159, 5.615, 11.665], [0.274, 1.742, 5.899], [6.52, 2.56, 11.744], [6.767, 8.538, 11.95], [6.728, 1.001, 6.396], [0.624, 3.317, 6.143], [-0.029, 6.43, 18.479], [7.628, 7.067, 9.687], [9.72, 0.778, 10.782], [6.477, 1.127, 8.024], [6.01, 0.027, 9.111], [8.978, 5.623, 18.099], [7.235, 9.71, 9.761], [2.294, 1.974, 13.742], [6.797, 8.0, 7.413], [0.771, 3.414, 9.247], [1.538, 8.068, 5.825], [9.853, 0.628, 8.093], [2.889, 5.972, 6.154], [6.051, 10.086, 5.972], [4.321, 5.247, 12.708], [1.201, 1.86, 9.464], [4.785, 4.361, 5.249], [1.415, 5.421, 18.214], [1.843, 4.5, 9.805], [3.726, 2.308, 13.255], [0.193, 0.561, 9.493], [9.567, 6.902, 5.605], [0.388, 5.31, 11.817], [6.948, 3.918, 12.622], [7.785, 8.388, 10.664], [9.976, 4.324, 5.573], [4.895, 9.647, 8.294], [7.15, 6.618, 8.206], [6.222, 2.207, 5.412], [4.539, 6.473, 13.733], [1.412, 7.174, 10.375], [7.487, 4.775, 5.14], [0.604, 3.731, 7.697], [3.409, 4.463, 6.132], [5.507, 8.925, 6.975], [6.265, 3.812, 5.698], [5.196, 2.429, 10.778], [4.893, 1.218, 13.682], [0.049, 7.833, 7.995], [10.486, 2.753, 12.325], [2.859, 7.511, 6.594], [8.379, 4.438, 12.086], [9.984, 9.557, 5.994], [8.5, 1.407, 13.208], [9.77, 0.587, 6.486], [8.643, 4.17, 21.608], [1.65, 9.421, 21.615], [6.893, 10.834, 22.093], [3.393, 1.775, 23.622], [10.387, 5.474, 20.014], [3.031, 7.49, 14.799], [1.603, 3.875, 19.528], [5.145, 2.922, 23.196], [6.831, 3.651, 14.189], [10.304, 2.935, 19.636], [3.399, 9.466, 23.573], [3.261, 1.35, 18.192], [3.325, 2.71, 19.825], [1.646, 6.699, 21.805], [6.896, 7.025, 23.617], [10.037, 1.292, 15.812], [6.895, 5.584, 22.092], [1.646, 4.171, 21.611], [8.521, 10.543, 18.003], [5.148, 4.168, 21.609], [3.394, 10.834, 22.096], [5.091, 4.95, 17.894], [8.645, 9.418, 21.611], [8.497, 2.409, 15.341], [-0.104, 7.025, 23.62], [5.144, 1.447, 21.808], [6.895, 1.776, 23.618], [9.422, 4.027, 15.094], [3.366, 6.304, 18.228], [3.461, 5.224, 19.95], [8.644, 2.922, 23.193], [3.396, 4.216, 23.567], [4.874, 7.63, 18.401], [1.647, 8.17, 23.197], [1.646, 1.448, 21.807], [-0.106, 1.776, 23.62], [3.397, 7.023, 23.618], [9.005, 7.493, 14.084], [10.232, 7.986, 19.294], [3.372, 6.133, 16.212], [-0.105, 10.835, 22.096], [3.396, 5.584, 22.091], [8.698, 9.346, 19.551], [0.276, 10.597, 13.096], [5.134, 3.756, 19.568], [5.258, 10.606, 15.634], [6.874, 5.271, 19.94], [7.122, 8.186, 19.386], [6.814, 9.882, 14.438], [5.146, 8.171, 23.193], [1.645, 2.921, 23.195], [-0.106, 9.467, 23.571], [5.331, 9.257, 19.432], [3.446, 10.378, 19.785], [6.995, 2.8, 19.67], [8.645, 1.446, 21.805], [1.512, 9.34, 19.484], [5.144, 9.419, 21.608], [6.941, 1.404, 18.158], [6.845, 10.636, 19.972], [5.146, 6.696, 21.803], [8.454, 2.791, 17.584], [6.893, 9.467, 23.568], [6.636, 6.229, 15.824], [6.895, 4.218, 23.569], [6.705, 1.558, 16.084], [-0.108, 4.218, 23.566], [-0.105, 5.586, 22.093], [8.646, 8.171, 23.196], [8.646, 6.698, 21.805], [1.604, 10.479, 17.841], [8.638, 4.06, 19.456], [6.828, 6.501, 18.047], [1.854, 9.04, 14.509], [6.712, 0.292, 12.59], [0.155, 8.329, 12.934], [1.422, 6.609, 13.941], [5.197, 4.697, 15.672], [4.041, 3.931, 13.69], [5.509, 10.271, 17.7], [6.752, 7.726, 14.15], [10.373, 10.573, 19.988], [1.509, 0.551, 15.136], [3.546, 1.007, 16.181], [5.072, 2.314, 18.101], [0.168, 7.15, 17.004], [2.419, 7.743, 19.108], [5.814, 5.0, 12.092], [4.616, 8.744, 15.19], [10.184, 6.018, 15.258], [1.761, 2.63, 17.865], [10.319, 1.425, 18.014]]}, "notes_on_the_results": {"known_limit": "Where our DFT code holds a lanthanide's 4f shell in the core, it uses pslibrary's PAW files with an added f projector. That projector was set by agreement with VASP, so a repeat in VASP isn't wholly independent. "}, "run_times": ["melt and quench of 2 cells with the learned potential PET-MAD, 64 runs (164 atoms): 1,963 to 4,196 s each on 4 vCPUs (AMD EPYC, Intel Xeon).", "r²SCAN relaxation in VASP, 128 runs (164 atoms): 984 to 3,728 s each on 16 vCPUs (AMD EPYC, Intel Xeon).", "HSE06 single point in VASP, 4 runs (164 atoms): 1,331 to 1,927 s each on 16 vCPUs (AMD EPYC, Intel Xeon)."]}